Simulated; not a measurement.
{"formula": "MnB4", "space_group": "Pnnm", "property": "relaxed structure and ground state", "method": {"name": "PBE0", "program": "dft", "in_general": "The crystal is relaxed with density functional theory in a plane-wave PAW code, using PBE0, a hybrid functional with a quarter of exact exchange, with spin. DFT starts from a learned potential's guess (PET-MAD or PET-OMat) where that lies near the starting structure, and from the starting structure too where the guess goes far. A few collinear magnetic orders are tried wherever a moment survives, and the relaxation keeps the starting symmetry unless such an order lowers it. All this is at 0 K, for perfectly ordered crystals, without zero-point energy, spin–orbit coupling, a Hubbard U or long-range dispersion forces. Here r²SCAN relaxes each crystal first and searches its magnetic orders. PBE0 then relaxes it again on a coarser k-mesh, and its energy is corrected to the usual mesh by the change that r²SCAN shows between the two. In HSE06, where we tested it, that leaves an error of about 2 meV per atom in an insulator, and up to 20 in a metal. Where both functionals give a crystal no moments and a gap of over 0.15 eV, and r²SCAN shows that the coarser mesh displaces its structure, that is corrected in the same way.", "caveats": ["In a magnetic alloy or element, PBE0 has several states of the d orbitals, and one of lower symmetry may lie below this one. In our tests in HSE06 one did in four of eight such metals, by 0.04 to 0.21 eV per atom."]}, "notes": ["In a magnetic alloy or element, PBE0 has several states of the d orbitals, and one of lower symmetry may lie below this one. In our tests in HSE06 one did in four of eight such metals, by 0.04 to 0.21 eV per atom.", "PBE0 began from r²SCAN's result, and ran on a coarser k-mesh. Its energy is corrected to the usual mesh by the change that r²SCAN shows between the two, which in a metal leaves it uncertain by 5 to 20 meV per atom."], "values": {"volume_Å3_per_atom": 7.09, "density_g_per_cm3": 4.6, "formation_energy_eV_per_atom": -0.019, "band_gap_eV": 0.0, "magnetic_order": "antiferromagnetic", "net_spin_moment_μB_per_formula_unit": 0.0, "largest_atomic_spin_moment_μB": 0.85}, "structure": {"cell": {"a": 4.553, "b": 5.329, "c": 2.923}, "sites": [["Mn", "2a", 0, 0, 0], ["B", "4g", 0.1652, 0.3731, 0], ["B", "4g", 0.2376, 0.6859, 0]], "relaxed_in": "PBE0", "starting_structure": "a calculated one from the Materials Project", "before_relaxation": {"space_group": "P2_1/c", "cell": {"a": 5.422, "b": 5.327, "c": 5.455, "beta": 114.82}, "sites": [["Mn", "4e", 0.2287, 0.0006, 0.2223], ["B", "4e", 0.1352, 0.6871, 0.362], ["B", "4e", 0.1707, 0.1299, 0.8244], ["B", "4e", 0.3367, 0.6293, 0.1582], ["B", "4e", 0.3706, 0.1814, 0.6255]]}}, "notes_on_the_results": {"notes": ["Relaxed MnB₄: space group Pnnm, 10 atoms in the primitive cell, 7.09 Å³ per atom, 4.60 g/cm³", "The crystal began in space group P2_1/c with 20 atoms in the primitive cell, and ended within 0.03 Å of this higher symmetry.", "Neighbours: Mn has 12 B (2 at 1.99, 6 at 2.13 and 4 at 2.22 Å). B1 has 5 B at 1.70 to 2.02 Å and 3 Mn (1 at 2.13 and 2 at 2.22 Å). B2 has 4 B (1 at 1.70, 2 at 1.82 and 1 at 1.86 Å) and 3 Mn (1 at 1.99 and 2 at 2.13 Å). The shortest Mn–Mn distance is 2.92 Å.", "DFT ends in this structure both from the starting structure and from a learned potential's guess. Those two relaxations were in r²SCAN, from whose result PBE0 went on.", "Formation energy: −0.019 eV per atom, from antiferromagnetic δ-Mn (space group Im-3m, not its usual form) and α-rhombohedral B (space group R-3m).", "Magnetism: antiferromagnetic, with no net moment. Spins are parallel out to 2.92 Å, and opposed in all of the Mn–Mn pairs at 3.80 Å and in none at 4.55 Å. The spins form alternating (010) layers, 2.7 Å apart. The moments within atomic spheres, whose radii are about 0.4 of each atom's shortest bond and so grow with it, are Mn ±0.85 μB. This order is the lowest that a search in r²SCAN found from 26 collinear starts.", "r²SCAN had relaxed the crystal to 7.20 Å³ per atom.", "The first relaxation, in r²SCAN, raised the symmetry, so PBE0 was also started from the starting structure. That start ended within 20 meV per atom of the first, which is too near to rank them on these k-meshes. The first one's result is given.", "Band gap (PBE0): none, so it is a metal."]}, "run_times": {"this_calculation": ["r²SCAN single point, 3 runs (20 atoms): from 7 s (96 k-points) to 23 s (72 k-points, spin-polarised) on 4 vCPUs, summing to 41 s.", "r²SCAN single point, 59 runs: from 4 s (20 atoms, 264 k-points, light settings) to 55 s (20 atoms, 252 k-points, spin-polarised, light settings) on 16 vCPUs, summing to 14 min.", "r²SCAN relaxation, 6 runs (20 atoms): from 6 s (5×5×5 k-mesh, 2 steps) to 44 s (252 k-points, spin-polarised, 10 steps) on 16 vCPUs (AMD EPYC), summing to 2.9 min.", "PBE0 single point, 4 runs (20 atoms, 96 k-points, spin-polarised): 5.3 to 22 min each on 16 vCPUs, summing to 46 min.", "PBE0 single point, 5 runs (20 atoms, 96 k-points): from 19 s to 2.2 min (spin-polarised) on 16 vCPUs, summing to 5.7 min.", "PBE0 relaxation, 2 runs (20 atoms, 96 k-points, spin-polarised): 28 min (8 steps) and 39 min (7 steps) on 16 vCPUs.", "PBE0 relaxation (20 atoms, 96 k-points, 8 steps): 2.4 min on 16 vCPUs (Intel Xeon).", "Together these used 37 vCPU-hours."]}}